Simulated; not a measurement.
{"formula": "La2RhAu3Ga4", "space_group": "P-4m2", "property": "plasma frequency and Fermi velocity", "method": {"name": "r²SCAN", "program": "The DFT code and BoltzTraP2 26.3.1", "known_error": "In our tests on 28 metals, its plasma frequencies missed the measured ones by 13% in the median and were mostly too high, most of all in the magnets Fe and FeSn, at 1.7 and 2.6 times the measured."}, "notes": ["BoltzTraP2 interpolated the bands from 654 irreducible k-points. The sums over the Fermi surface are at 300 K, without spin–orbit coupling. The plasma frequency is Drude's, unscreened. All electrons are taken to have one mean free path λ, which isn't calculated. Correlations that make electrons heavier are left out."], "structure": {"cell": {"a": 4.392, "c": 10.518}, "sites": [["La", "2g", 0, 0.5, 0.2494], ["Rh", "1a", 0, 0, 0], ["Au", "1b", 0.5, 0.5, 0], ["Au", "2g", 0, 0.5, 0.6346], ["Ga", "1c", 0.5, 0.5, 0.5], ["Ga", "1d", 0, 0, 0.5], ["Ga", "2g", 0, 0.5, 0.8777]], "relaxed_in": "r²SCAN", "starting_structure": "a calculated one from the Alexandria database"}, "values": {"plasma_frequency_eV": 4.08, "rms_fermi_velocity_1e5_m_per_s": 4.96, "resistivity_times_mean_free_path_1e-16_ohm_m2": 15.2, "lowest_plasma_frequency_eV": 1.88, "highest_plasma_frequency_eV": 4.82, "resistivity_times_mean_free_path_along_best_axis_1e-16_ohm_m2": 10.9, "resistivity_times_mean_free_path_along_worst_axis_1e-16_ohm_m2": 73.4}, "ground_state": {"method": "r²SCAN", "program": "dft", "energy_above_hull_meV_per_atom": 27, "magnetic_order": "none"}, "notes_on_the_results": {"notes": ["The plasma frequency is 4.82 eV in the ab plane and 1.88 along c, with a root mean square of 4.08. On their own k-mesh, these sums have 0.53 states per eV and atom at the Fermi level.", "The resistivity times λ is 10.9 × 10⁻¹⁶ Ω m² in the ab plane and 73.4 along c, with a harmonic mean of 15.2."]}, "run_times": {"this_property": ["r²SCAN single point with band energies (10 atoms, 256 k-points, bands at 50 k-points): 29 s on 4 vCPUs (AMD EPYC).", "r²SCAN single point with band energies, 6 runs (10 atoms, 256 k-points): from 17 s (bands at 105 k-points) to 38 s (bands at 320 k-points) on 16 vCPUs (AMD EPYC), summing to 2.9 min.", "BoltzTraP2, band interpolation and Boltzmann transport, 4 runs (10 atoms, 8 bands): from 6 s (50 irreducible k-points) to 8 s (654 irreducible k-points) on 4 vCPUs (AMD EPYC), summing to 26 s.", "Together these used 50 vCPU-minutes."]}}